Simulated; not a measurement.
{"formula": "ThFe2Al10", "space_group": "Cmcm", "property": "magnetic moments under pressure", "method": {"name": "r²SCAN, from cells of slightly less and more volume with the shape and atoms relaxed, at 0 K", "program": "dft", "known_error": "In our tests of r²SCAN on three strongly magnetic metals, the net moment's fall with pressure was within 12% of the measured one in two of them, but three times too small in YFe₂, and in 29 crystals whose d ln m/d ln V was 1 or more, another meta-GGA found no magnetic order in half, and typically differed by a factor of two in the rest."}, "notes": ["The values leave out spin–orbit coupling.", "The remaining notes are on the crystal's structure and ground state.", "r²SCAN can give a metal moments that are too large, or that the real one lacks, and can choose the wrong order."], "structure": {"cell": {"a": 8.911, "b": 10.208, "c": 8.983}, "sites": [["Th", "4c", 0, 0.125, 0.25], ["Fe", "8d", 0.25, 0.25, 0], ["Al", "8e", 0.2283, 0, 0], ["Al", "8f", 0, 0.162, 0.5996], ["Al", "8f", 0, 0.3771, 0.0506], ["Al", "8g", 0.1484, 0.6291, 0.25], ["Al", "8g", 0.2303, 0.3628, 0.25]], "relaxed_in": "r²SCAN", "starting_structure": "a calculated one from the Materials Project"}, "values": {"log_moment_slope_with_log_volume": 12.2, "hydrostatic_bulk_modulus_GPa": 100.0}, "ground_state": {"method": "r²SCAN", "program": "dft", "energy_above_hull_meV_per_atom": 0, "magnetic_order": "antiferromagnetic"}, "notes_on_the_results": {"notes": ["With 2% less and more volume (steps of 0.02 in ln V), and the shape and atoms relaxed, in the same magnetic order, the pressure changes by +2.11 and −1.89 GPa, which is a bulk modulus of 100 GPa. Each 1% of volume changes a by 0.31%, b by 0.33% and c by 0.36%.", "The integral of the spin density's size, which is 0.22 μB per atom, changes by −26.37% when squeezed and by +22.29% when stretched, so d ln m/d ln V is 12.16."]}, "run_times": {"this_property": ["r²SCAN relaxation in a fixed cell, 7 runs (26 atoms, 240 k-points, spin-polarised): from 84 s (3 steps) to 2.3 min (4 steps) on 16 vCPUs (AMD EPYC), summing to 12 min."]}}